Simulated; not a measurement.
{"material": "amorphous Fe₆₀Al₁₉B₁₄Si₇", "nominal_atomic_percent": {"Al": 19.0, "B": 14.0, "Fe": 60.0, "Si": 7.0}, "how_its_cells_were_made": "The learned potential PET-OMat-S 1.0 cooled 4 melts of about 100 atoms (starting temperature 2400 to 2700 K) at 65 to 73 K/ps, with its pressure corrected to DFT's, to 45% of their starting temperature, and then to 300 K in a few ps. VASP, in r²SCAN at one k-point, with collinear spin from a ferromagnetic start, then relaxed each glass's atoms and volume at 0 K. So fast a quench leaves more disorder than a real glass has, and the composition may really crystallise or unmix.", "cell": "Number 1 of 4. One cell's values scatter about the glass's.", "atoms_in_the_cell": {"Al": 18, "B": 14, "Fe": 59, "Si": 7}, "structure": {"method": "A learned potential's quench, relaxed in r²SCAN by VASP.", "cubic_cell_side_angstrom": 10.357, "positions_angstrom": {"Al": [[10.03, 6.88, 6.32], [4.39, 6.36, 3.87], [2.16, 6.79, 1.8], [1.9, 8.55, 6.73], [4.0, 2.8, 9.53], [5.11, 5.8, 6.59], [5.11, 1.69, 1.33], [2.45, 5.93, 5.84], [8.77, 4.25, 0.42], [6.65, 1.5, 8.9], [3.5, 0.24, 2.96], [9.94, 9.86, 6.92], [1.81, 8.24, 9.79], [2.69, 0.39, 0.4], [8.81, 6.3, 2.32], [8.6, 3.43, 5.65], [3.9, 0.06, 5.59], [0.64, 6.59, 3.86]], "B": [[6.45, 3.31, 4.42], [4.69, 8.72, 3.85], [7.87, 7.38, 8.39], [6.48, 4.17, 5.93], [8.55, 9.92, 5.07], [3.04, 4.68, 1.76], [9.04, 5.6, 4.63], [4.06, 8.85, 7.54], [7.44, 9.07, 3.6], [4.46, 4.17, 0.81], [3.85, 7.17, 10.15], [1.78, 10.35, 4.59], [9.83, 8.52, 0.1], [3.76, 2.94, 3.55]], "Fe": [[7.0, 5.49, 8.99], [8.22, 3.47, 8.14], [6.37, 3.37, 0.01], [9.3, 2.04, 2.06], [0.27, 4.41, 7.07], [1.81, 2.24, 8.65], [5.69, 3.72, 7.86], [9.27, 5.75, 8.52], [0.22, 6.39, 0.23], [7.46, 0.96, 1.01], [9.09, 1.75, 9.62], [7.73, 5.8, 6.55], [8.02, 8.89, 1.47], [7.95, 8.6, 6.69], [5.94, 7.8, 7.68], [9.08, 3.98, 3.26], [0.6, 0.09, 9.02], [7.01, 5.31, 4.08], [8.64, 7.67, 4.36], [8.04, 9.51, 9.18], [5.08, 4.13, 2.76], [7.77, 1.48, 4.15], [4.07, 9.08, 9.48], [3.08, 4.47, 7.83], [4.78, 5.33, 9.46], [8.06, 0.96, 6.83], [2.48, 8.39, 3.92], [5.64, 10.2, 7.44], [5.3, 1.68, 3.86], [9.97, 8.06, 8.54], [6.36, 7.47, 2.47], [9.14, 10.18, 3.09], [2.53, 1.86, 4.53], [6.16, 2.02, 6.13], [0.28, 9.02, 4.72], [2.5, 5.05, 10.18], [4.16, 8.01, 5.74], [4.37, 3.79, 5.31], [1.6, 0.72, 6.55], [6.36, 9.94, 5.22], [10.15, 1.31, 4.91], [4.41, 6.16, 1.41], [6.0, 7.49, 10.13], [0.17, 8.33, 2.05], [4.01, 8.55, 1.67], [8.3, 7.03, 0.04], [6.63, 5.36, 1.28], [0.76, 4.57, 1.74], [3.52, 6.97, 8.1], [2.91, 2.64, 1.75], [1.28, 6.28, 8.21], [3.95, 2.12, 7.04], [0.47, 4.35, 4.75], [0.82, 2.17, 0.56], [1.09, 0.37, 2.63], [2.54, 4.56, 3.68], [6.35, 7.57, 4.97], [5.91, 9.95, 2.69], [0.41, 4.01, 9.39]], "Si": [[7.12, 3.08, 2.33], [3.13, 0.32, 8.23], [5.93, 9.74, 0.25], [1.95, 3.12, 6.24], [9.84, 0.09, 0.8], [10.14, 2.08, 7.46], [0.91, 2.69, 3.1]]}}, "density": {"method": "The volume that VASP's r²SCAN gave after the learned potential's quench.", "known_error": "Against 31 measured amorphous metals it was 3% high on average, and its root-mean-square error in a change was 9%.", "g_per_cm3": 6.17}}